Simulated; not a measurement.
{"formula": "FeSiO3", "space_group": "C2/c", "property": "surface energy and band edges", "of": {"face": "(1 1 0)", "termination": "O, with Fe at 0.38 Å beneath it as cut"}, "method": {"name": "r²SCAN+U (U = 2.5 eV on Fe) on a slab", "program": "dft", "known_error": "Magnets with a gap are untested, and on ten faces of other crystals ionisation energies were on average 0.8 eV too low in r²SCAN and 0.4 eV off in HSE06, and up to 1.7 and 1.1 too low. No slab in those tests had a U."}, "notes": ["The slab was started in the crystal's magnetic order, and no other was tried at the face.", "The moments are sizes, for each element's outermost atoms, however deep those lie. Each is within a sphere whose radius is about 0.4 of its atom's shortest bond, so a change in that bond at the face changes the value by that alone.", "The cut breaks 17.5 Fe–O (2.11 to 2.21 Å) bonds per nm², for the two new faces together.", "The slab is bare and stoichiometric. A learned potential (PET-OMat) chose its cut and starting positions, from which r²SCAN+U relaxed it, with its middle held. A reconstruction may have been missed.", "The remaining notes are on the crystal's structure and ground state.", "The measured crystal that matches it was made under high pressure, and may be only metastable at normal pressure.", "In our tests on oxides, the gap in r²SCAN with a U missed measured ones by 0.5 eV on average, and was about as often too wide as too narrow.", "r²SCAN+U can choose the wrong magnetic order, or give one to a crystal that really has none."], "caution": "Some of these results are doubtful; see the notes after them.", "structure": {"cell": {"a": 9.73, "b": 9.161, "c": 5.284, "beta": 108.61}, "sites": [["Fe", "4e", 0, 0.0966, 0.25], ["Fe", "4e", 0, 0.7451, 0.25], ["Si", "8f", 0.1994, 0.4145, 0.2381], ["O", "8f", 0.1206, 0.2615, 0.1305], ["O", "8f", 0.1246, 0.0865, 0.6598], ["O", "8f", 0.145, 0.4715, 0.4844]], "relaxed_in": "r²SCAN+U (U = 2.5 eV on Fe)", "starting_structure": "a calculated one from the Materials Project", "slab": {"atoms": 120, "thickness_A": 19.5, "surface_cell": {"a": 5.28, "b": 13.18, "gamma": 99.5}}}, "values": {"surface_energy_J_per_m2": 0.81, "ionisation_energy_eV": 5.75, "electron_affinity_eV": 3.15, "gap_at_face_eV": 2.6, "tensile_surface_stress_averaged_over_directions_N_per_m": 1.6, "outer_atoms_move_out_from_slab_middle_A": {"O": 0.07}, "moment_within_spheres_of_topmost_atoms_μB": {"Fe": 3.3}, "their_moment_within_spheres_in_the_crystal_μB": {"Fe": 3.51}}, "ground_state": {"method": "r²SCAN+U", "program": "dft", "energy_above_hull_meV_per_atom": 3, "magnetic_order": "antiferromagnetic"}, "notes_on_the_results": {"notes": ["Those differ slightly, which adds to the error of any difference between the runs, and can by itself fail a check.", "A calculation of the band edges in HSE06 failed.", "In the slab's middle, the orbitals that have a U started from the crystal's own filling. Near its faces they went on from a thinner slab's, which had started from that too. The free atoms were slightly shaken. Some or all of the outer Fe ions ended in another filling than the crystal's. The outer ions' other fillings weren't searched, and one may lie lower.", "The remaining notes are on the crystal's structure and ground state.", "The crystal's relaxation moved far from the starting structure."]}, "run_times": {"this_property": ["The learned potential PET-OMat, first guess at the structure, which DFT may not use (40 atoms): 12 s on 4 vCPUs (Intel Xeon).", "The learned potential PET-OMat, screening and relaxations of candidate slabs, 4 runs: from 1.9 min (at most 96 atoms, 1 face) to 17 min (at most 200 atoms, 10 faces) on 16 vCPUs (Intel Xeon), summing to 24 min.", "r²SCAN+U relaxation in a fixed cell, 8 runs (spin-polarised): from 75 s (40 atoms, 36 k-points, 5 steps) to 9.2 min (120 atoms, 8 k-points, cell with vacuum, 10 steps) on 16 vCPUs (AMD EPYC), summing to 39 min.", "r²SCAN+U single point, 13 runs (spin-polarised): from 9 s (40 atoms, 36 k-points) to 8.0 min (120 atoms, 12 k-points, cell with vacuum) on 16 vCPUs, summing to 25 min.", "r²SCAN+U single point (120 atoms, 66 k-points, spin-polarised, cell with vacuum): 22 min on 32 vCPUs (AMD EPYC).", "r²SCAN+U single point with band energies, 4 runs (spin-polarised): from 13 s (40 atoms, 20 k-points, bands at 1 k-point) to 6.8 min (120 atoms, 12 k-points, bands at 22 k-points, cell with vacuum) on 16 vCPUs (AMD EPYC), summing to 18 min.", "HSE06 single point with band energies (40 atoms, 20 k-points, bands at 1 k-point, spin-polarised): 1.9 min on 16 vCPUs (AMD EPYC).", "HSE06 single point, with its SCF unconverged, 3 runs (80 atoms, spin-polarised, cell with vacuum): from 18 min (3 k-points) to 31 min (6 k-points) on 16 vCPUs (AMD EPYC), summing to 68 min.", "HSE06 single point, unfinished (80 atoms, 3 k-points, spin-polarised, cell with vacuum): 20 h on 16 vCPUs (AMD EPYC).", "r²SCAN+U relaxation in a fixed cell, with its SCF unconverged (80 atoms, 8 k-points, spin-polarised, cell with vacuum): 19 min on 16 vCPUs (AMD EPYC).", "r²SCAN+U relaxation in a fixed cell (80 atoms, 8 k-points, spin-polarised, cell with vacuum, 7 steps): 40 min on 32 vCPUs (AMD EPYC).", "Together these used 405 vCPU-hours.", "These runs were for 3 cuts of its faces together."]}}